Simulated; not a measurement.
{"step": "RuOF4* + Si* → RuOF3* + SiF*", "covered_by": "Si*, 12 in the cell, or 11.8 a nm²", "face": "Ru(0001)", "about": "Part of a network of reactions for the thermal atomic layer deposition of Ru on itself. The slab was cut from the crystal at rev-vdW-DF2's lattice (a = 2.711, c = 4.276 Å), and is 6.4 Å thick, with its lowest 50% of atoms held. In rev-vdW-DF2's tests of this slab with Cl, CO and an adatom, a finer k-mesh than the energies' moved an energy of adsorption by up to 0.01 eV (0.5%), a wider cell (where the site was the same) by 0.01 eV (0.6%), and more held layers by 0.07 eV (3.3%), where the percentages are of those energies' mean size.", "method": "Plane-wave PAW DFT in our DFT code. rev-vdW-DF2 made the structures and vibrations, from starts that learned potentials proposed, and r²SCAN+rVV10, optB88-vdW and RPBE are single points on those structures. optB88-vdW is close kin to rev-vdW-DF2, so their agreement shows little. RPBE has no dispersion, so it binds large fragments too weakly, to the slab and to each other. A star marks what is adsorbed. Energies are electronic, with no zero-point energy unless they say so. PET-MAD ran with D3 dispersion. The slab is Ru64, with its lowest 32 atoms held, in a cell of 1.02 nm² by 25 Å, with a dipole correction. Its k-mesh is 2×2 shifted for structures and 3×3 shifted for energies, which are extrapolated from a Gaussian smearing of 0.2 eV. Each energy had a search for lower electronic states. rev-vdW-DF2's also tested for a magnet, and the other methods have spin only where it found one. In a bond or a structure the slab's atoms are marked (s) and the layer's (l), and z is from the slab's highest atom under the layer alone. Atoms count as bonded within 1.22 times the sum of their covalent radii plus 0.1 Å, and hollows of different stacking aren't told apart. Wavenumbers are with the slab held still, so by the reduced mass the stretch of a bond to one of its atoms is too low, by up to about half where that atom is much the lighter. The layer is held still too, so the stretch of a heavy atom's bond to one of its light atoms can be several times too low. The layer serves as the surface. Its atoms stay near their places in the lowest arrangement found in which all touch the slab, and none of the slab's moves by over about 1.8 Å. Each energy is taken against that layer alone. Whatever the equation names is added to the whole layer. Whether such a layer would form, or last at a process's temperature, isn't tested here. Each reactant and product is at its lowest found, in a cell of its own with the whole layer.", "the_layer_alone_in_rev-vdW-DF2": {"copies_by_their_bonds": {"Si to 3 Ru": 12}, "contacts_of_bonding_length_between_copies": {"Si–Si": 16}}, "search": "The learned potential PET-MAD began 36 scans and 80 guesses with the bonds half made, and refined the lowest. DFT tried 1 of its lowest paths, and a lower one may exist. Moves between sites are taken to be faster than the step.", "known_errors": ["Against 15 barriers of small molecules on Ru, Rh, Ir and NiAl, derived from measurements (three are those of functionals that match molecular beams, one of them RPBE), the mean absolute error was 0.41 eV (46% of the mean size) in rev-vdW-DF2, 0.50 (55%) in r²SCAN+rVV10, 0.35 (39%) in optB88-vdW and 0.16 (18%) in RPBE. On average rev-vdW-DF2 put the 7 from the gas 0.56 eV (77%) too low, the 5 splittings on the surface 0.29 eV (31%) too low and the 3 recombinations 0.28 eV (22%) too high. In rev-vdW-DF2, 29 differences between them of over 0.2 eV (0.87 on average) were 58% off, and 86% had the right sign. So rev-vdW-DF2 missed our pass mark (0.2 eV and 25%, with differences under 50% off and 85% right in sign). RPBE met it. Trends between faces are barely tested. No measured case had a halogen, a precursor or a large ligand, or was on Mo or a silicide.", "In all 26 whole reactions that were checked against tabulated enthalpies (of metal halides, carbonyls and RuO₄), all four methods put the way from the gaseous precursor to the film too far uphill, by a mean 1.6 to 1.9 eV a molecule (47% to 57% of the mean size). Their spread doesn't show this error, and how it's shared among the steps is unknown.", "That check is of clean faces. Among spectators only two values were checked, water's binding among O on Ru and CO's barrier to burning among O on Rh (with 0.44 of a layer, against the measured 0.5), and the mean absolute error was 0.18 eV (20% of the mean size) in rev-vdW-DF2, 0.33 (37%) in r²SCAN+rVV10, 0.18 (21%) in optB88-vdW and 0.27 (30%) in RPBE. These are too few for a pass.", "A lower arrangement may exist. A fragment that is no step's reactant has seldom had such a start.", "Of 161 random states and tops on covered faces, a search twice as long from another seed found one lower by over 0.1 eV for 29 (18%), by 1.12 eV at most, and only a higher one for 25. It found one for 1 of the 2 that had none.", "In 14 random cases with no spin in the narrower cells, VASP's r²SCAN+rVV10 gave the saddles' heights over their two ends within 0.008 eV of this program's on average (1.0% of their mean size), and 0.04 eV at worst."], "outcome": "On the lowest proposed path DFT couldn't converge this step's saddle, so the barrier is only an estimate, which may be too high or too low. The top is no stationary point: DFT relaxed it with its reacting coordinates held where PET-MAD's path was highest, and with springs on any other bond within the adsorbate that was about to part. ", "top_above_the_reactants_eV": {"clean": {"rev-vdW-DF2": 0.42, "r²SCAN+rVV10": 0.54, "optB88-vdW": 0.41, "RPBE": 0.41}}, "in_rev-vdW-DF2": {"apart": {"RuOF4*": "Ru to 3 Si; F to 1 Si (×3); O to 1 Si", "Si*": "Si to 1 Ru and 3 Si"}, "at_the_top": {"bonds_to_the_slab_Å": {"Ru1–Si(l)": [2.35, 2.54, 2.91], "F2–Si(l)": [1.71], "F4–Si(l)": [1.69], "F5–Si(l)": [1.66], "O6–Si(l)": [1.61], "Si7–Si(l)": [2.32, 2.32, 2.33], "Si7–Ru(s)": [2.94]}, "own_bonds_Å": {"Ru1–F2": 2.29, "Ru1–F3": 2.15, "Ru1–F4": 2.29, "Ru1–F5": 2.29, "Ru1–O6": 2.07}, "bader_charge_e": -3.62, "bader_charges_e": {"Ru1": 0.64, "F2": -0.83, "F3": -0.67, "F4": -0.85, "F5": -0.85, "O6": -1.35, "Si7": 0.3}, "work_function_eV": {"the_layer_alone": 5.14, "with_it": 5.71}, "moment_of_the_cell_μB": 2.33, "wavenumbers_cm-1": "178i 75 83 119 148 156 165 188 199 234 236 249 301 305 317 341 361 497 502 538 720", "structure_Å": "Ru1 0.00 0.00 3.15; F2 -2.26 0.35 2.99; F3 -0.98 -1.52 4.32; F4 1.40 -1.79 2.91; F5 -0.26 2.27 2.99; O6 1.90 0.80 2.87; Si7 -1.39 -3.06 2.53; Si(l) -1.63 -0.02 1.45; Si(l) -0.11 2.27 1.34; Si(l) 0.40 -1.94 1.56; Si(l) 2.34 0.80 1.33; Ru(s) -1.57 -3.10 -0.40; Si(l) -3.21 -2.21 1.38; Si(l) -1.69 -5.11 1.50"}}, "notes": ["The equation's Si* is a further atom on the whole layer, which is often bound more weakly than the layer's own, and its coverage isn't the layer's. Handing the same piece to the layer's own atoms is another step, the plain splitting."], "doubts": ["Some of these results are doubtful; see the notes after them."], "notes_on_the_results": {"doubts": ["RuOF4* moves an atom of the slab or the layer by 1.03 Å, so it doesn't simply lie on the face as that was cut.", "In rev-vdW-DF2 1 of 5 starts of RuOF4* didn't stay as they were.", "On PET-MAD 81 of 112 starts of RuOF4* broke up, so it may split as it lands. Its state is only the lowest that stayed whole.", "The top moves an atom of the slab or the layer by 1.24 Å, so it doesn't simply lie on the face as that was cut."]}, "run_times": ["a search for a fragment's layers with the learned potential PET-MAD (86 atoms): 1,168 s on 16 vCPUs (AMD EPYC).", "anneals by molecular dynamics, and relaxations with a learned potential, and not DFT (76 atoms): 113 s on one shared H100.", "relaxations with a learned potential, and not DFT (76 atoms): 2 s on one shared H100.", "rev-vdW-DF2 relaxation of a slab in our DFT code, 5 runs (76 atoms): 38 to 170 s each on 16 vCPUs (AMD EPYC, Intel Xeon).", "rev-vdW-DF2 single point on a slab in our DFT code, with a search for lower electronic states, 4 runs (76 to 83 atoms): 16 to 302 s each on 16 vCPUs (AMD EPYC).", "a search for a fragment's poses with the learned potential PET-MAD (82 atoms): 1,525 s on 16 vCPUs (AMD EPYC).", "a search for a step's saddles with the learned potential PET-MAD (83 atoms): 2,823 s on 16 vCPUs (Intel Xeon).", "rev-vdW-DF2 search for a saddle and its ends in our DFT code, with the learned potential PET-MAD choosing the steps (83 atoms): 9,954 s on 16 vCPUs (Intel Xeon).", "r²SCAN+rVV10 single point on a slab in our DFT code, with a search for lower electronic states, 2 runs (76 to 83 atoms): 120 to 1,356 s each on 16 vCPUs (AMD EPYC, Intel Xeon).", "optB88-vdW single point on a slab in our DFT code, with a search for lower electronic states, 2 runs (76 to 83 atoms): 33 to 381 s each on 16 vCPUs (AMD EPYC, Intel Xeon).", "RPBE single point on a slab in our DFT code, with a search for lower electronic states, 2 runs (76 to 83 atoms): 46 to 231 s each on 16 vCPUs (AMD EPYC, Intel Xeon).", "rev-vdW-DF2 force constants of an adsorbate by finite differences in our DFT code, 2 runs (83 atoms): 593 to 688 s each on 16 vCPUs (AMD EPYC, Intel Xeon)."]}